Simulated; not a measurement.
{"property": "how strain changes a hop's barrier", "host": "polar orthorhombic HfO2", "formula": "HfO2", "defect": "an interstitial Ag", "symbol": "Ag_i", "method": "Plane-wave PAW DFT, in a supercell of 144 sites with one k-point away from Γ, Gaussian smearing of 0.01 eV and no symmetry, at 0 K and without vibrations, dispersion or spin–orbit coupling. The starts are the lowest form and the highest saddle of the lowest path for long-range travel that a search with elastic bands had found in r²SCAN, without strain and with an older build. r²SCAN relaxed the atoms to 0.005 eV/Å without strain, and to 0.01 at each strain of the series. The saddle, to twice those forces, came from a minimum-mode search that tested its curvature and order once but not its ends, and was mostly followed by relaxations across that mode and our own Newton steps along it. HSE06 and PBEsol each moved the atoms again, without strain. Each method has its own lattice and elastic constants, and its cutoff's middle is 570 eV in r²SCAN, 510 eV in HSE06 and 510 eV in PBEsol. Each relaxed cell was searched for lower electronic states, with an open shell's net spin held. A strained one starts from the unstrained structure and magnetic order, so another form may come lower under strain. Dipoles come from the stress less the perfect supercell's, averaged over the defect's own symmetry.", "known_error": "This kind missed its check against measurements. The main methods missed five measured migration volumes, all small, by 93% of their mean size on average. Only one was in a host with a gap, germanium, where r²SCAN has the right sign but over twice the size. No saddle's anisotropy was checked. A migration volume can depend on the supercell's size, mostly in oxides and Ge. In r²SCAN a larger supercell changed 13 of 77 migration volumes by over 10% and 0.5 Å³, with a median of 19% among those. Ten of them were among the 32 in oxides, and two among the five in Ge.", "definitions": "Strain and stress are positive in tension. The conventional cell's a lies along x and its b in the plane of x and y, and tensors are listed as xx, yy, zz, yz, xz and xy. The elastic dipole is minus the formation energy's slope in the strain, with the atoms' chemical potentials fixed. The relaxation volume is that energy's slope in the pressure, where 1 Å³ is 6.24 meV/GPa. It's the crystal's change of volume at a fixed number of sites. An atom's listed neighbours are only its nearest, and may leave out bonds that are over about a tenth longer. The barrier is the saddle's energy over the lowest form's, which needn't lie beside it, and leaves out the defect's formation. The migration dipole is the saddle's less the mean over the lowest form's orientations, and a positive migration volume means that pressure raises the barrier. Under biaxial strain the crystal is a film on the named plane with a free face, and under uniaxial stress a bar along the named direction with free sides, both by linear elasticity.", "notes": ["Another form lay within 0.15 eV of the lowest, and could fall below it under strain.", "This charge needn't be the stable one at a given Fermi level.", "The series changes the barrier by more than the margin at which the search met another path's top. No such rival was strained, so at the larger strains this needn't be the barrier to travel.", "Without strain, one such path runs only along one line, or any equivalent one, and the search found none as low that spreads further.", "All the methods share a supercell and k-point that needn't have the host's symmetry. Where an unpaired electron has nearly equal orbitals to choose from, that can pick one or turn the dipole.", "At a biaxial strain of +2% in r²SCAN, the saddle may have changed its form, as an atom moved 0.32 Å."], "host_crystal": {"space_group": "Pca2_1", "a_b_c_Å": {"r²SCAN": [5.246, 5.03, 5.059], "HSE06": [5.245, 5.034, 5.061], "PBEsol": [5.228, 5.018, 5.042]}, "volume_per_atom_Å3": {"r²SCAN": 11.12, "HSE06": 11.14, "PBEsol": 11.02}, "bulk_modulus_GPa": {"r²SCAN": 223, "HSE06": 222, "PBEsol": 222}, "elastic_constants_in_r²SCAN_GPa": {"C11": 391, "C12": 149, "C13": 112, "C22": 419, "C23": 134, "C33": 411, "C44": 98, "C55": 94, "C66": 138}, "band_gap_eV": {"r²SCAN": 4.94, "HSE06": 6.09, "PBEsol": 4.34}, "gap_under_pressure_meV_per_GPa": {"r²SCAN": 11.1, "HSE06": 8.8, "PBEsol": 11.4}}, "lowest_form": {"charge": 0, "net_spin_μB": 1, "structure_in_r²SCAN": {"point_group_within_0.04_Å": "1", "in_words": "One Ag lies between the sites, with 3 O at 2.19 to 2.33 Å, 3 Hf at 2.50 to 2.60 Å, 1 O at 2.59 Å and 2 Hf at 3.03 to 3.12 Å. One O lies between the sites, with 2 Hf at 2.05 to 2.08 Å, 1 Hf at 2.24 Å and 1 O at 2.41 Å. A site of O, which in the perfect crystal has 3 neighbours at a mean 2.10 Å, is empty, with 2 Hf at 2.15 to 2.23 Å and 1 Hf at 2.44 Å from its middle. The host's other largest moves are Hf by 0.49 Å, O by 0.47 Å, O by 0.41 Å and O by 0.40 Å. The largest moments, in μB, are 0.25 on Ag, 0.16 on Hf and 0.12 on Hf.", "nearest_atoms_Å": ["O 0.08 0.56 1.11", "Ag 0.04 -0.84 -1.13", "Hf 0.96 -1.30 1.15", "Hf -1.85 1.26 0.83", "O -1.09 -2.66 -0.70", "O 1.41 -0.21 -2.75", "Hf 0.34 1.28 3.21", "O -1.38 0.33 -2.55", "O -1.55 0.41 2.88", "Hf 0.49 1.54 -1.99", "O 1.33 -0.51 3.00", "O -0.64 -2.37 -3.11", "Hf -2.39 -1.43 -1.83", "Hf 0.39 -3.79 -1.76", "Hf 3.04 -1.42 -1.79"]}, "Bader_charges_and_volumes_in_r²SCAN": "Ag +0.16 e and 15.0 Å³; O -1.32 e and 11.1 Å³; the perfect host's Hf +2.74 e and 9.8 Å³; the perfect host's O -1.37 e and 11.8 Å³", "elastic_dipole_eV": {"r²SCAN": [26.3, 20.1, 28.0, -5.0, 4.2, 0.5], "HSE06": [26.6, 20.1, 28.0, -4.8, 4.1, 0.5], "PBEsol": [24.8, 19.1, 26.1, -5.1, 4.1, 0.6]}, "relaxation_volume_Å3": {"r²SCAN": 18.0, "HSE06": 18.2, "PBEsol": 17.0}}, "saddle": {"charge": 0, "net_spin_μB": 1, "structure_in_r²SCAN": {"point_group_within_0.04_Å": "1", "in_words": "One Ag lies between the sites, with 4 O at 2.07 to 2.31 Å, 3 Hf at 2.51 to 2.62 Å and 1 Hf at 2.97 Å. The host's other largest moves are O by 0.93 Å, O by 0.69 Å, Hf by 0.52 Å and O by 0.46 Å. The largest moments, in μB, are 0.25 on Hf, 0.18 on Ag and 0.12 on O.", "nearest_atoms_Å": ["Ag 0.00 0.00 0.00", "O -1.79 -0.92 -0.51", "O 0.02 1.85 -1.17", "O 0.71 1.41 1.62", "O 1.48 -1.72 0.41", "Hf 2.43 0.22 0.61", "Hf -1.07 0.41 -2.35", "Hf -0.65 -2.50 0.43", "Hf -0.64 2.87 0.45"]}, "Bader_charges_and_volumes_in_r²SCAN": "Ag +0.19 e and 15.5 Å³", "elastic_dipole_eV": {"r²SCAN": [33.1, 28.7, 24.8, -0.8, 3.7, 0.2], "HSE06": [33.3, 28.5, 25.1, -0.4, 3.9, 0.5], "PBEsol": [30.8, 26.9, 23.1, -1.3, 3.0, -0.1]}, "relaxation_volume_Å3": {"r²SCAN": 20.8, "HSE06": 21.0, "PBEsol": 19.4}}, "hop": {"largest_moves_between_its_ends": "Ag by (2.0, -0.1, -2.0) Å, O by (0.2, -0.2, 1.1) Å and O by (0.1, 0.7, 0.8) Å", "barrier_eV": {"r²SCAN": 1.15, "HSE06": 1.11, "PBEsol": 1.05}, "migration_dipole_eV": {"r²SCAN": [6.9, 8.6, -3.1, -0.8, 3.7, 0.2], "HSE06": [6.7, 8.5, -2.9, -0.4, 3.9, 0.5], "PBEsol": [6.0, 7.9, -3.0, -1.3, 3.0, -0.1]}, "migration_volume_Å3": {"r²SCAN": 2.8, "HSE06": 2.8, "PBEsol": 2.4}, "slopes_of_the_barrier": {"meV_per_%_of_biaxial_strain": {"(0 0 1)": {"r²SCAN": -174, "HSE06": -169, "PBEsol": -158}}, "meV_per_%_of_strain_under_uniaxial_stress": {"[1 0 0]": {"r²SCAN": -48, "HSE06": -47, "PBEsol": -41}}}, "classical_rates_with_an_assumed_prefactor_of_1e13_per_s": {"at_400_°C": {"log10_of_hops_per_s": {"r²SCAN": 4.4, "HSE06": 4.7, "PBEsol": 5.2}, "factor_at_1_GPa_of_pressure": {"r²SCAN": 0.74, "HSE06": 0.74, "PBEsol": 0.77}, "range_of_the_methods_in_decades": 0.8}}}, "agreement_of_the_methods": "Each of the defect's volumes and slopes has 3 methods. Of the 5 that aren't close to zero, they agree on every sign, and their range is a median 9% of the largest size.", "series_in_r²SCAN": {"hydrostatic_pressure": {"volume_change_%": [-1.5, 0.0, 1.5], "pressure_GPa": [3.49, 0.0, -3.19], "lowest_form": {"change_in_formation_energy_meV": [378, 0, -373], "mean_distance_from_Ag_to_its_3_nearest_O_Å": [2.227, 2.242, 2.258]}, "saddle": {"change_in_formation_energy_meV": [437, 0, -431], "mean_distance_from_Ag_to_its_4_nearest_O_Å": [2.192, 2.207, 2.223]}, "barrier_eV": [1.214, 1.155, 1.097]}, "biaxial_strain_on_(0 0 1)": {"strain_%": [-2.0, -1.0, 0.0, 1.0, 2.0], "stress_GPa": [-10.48, -5.03, 0.0, 4.53, 8.4], "volume_change_per_unit_strain": 1.4, "lowest_form": {"change_in_formation_energy_meV": [566, 290, 0, -301, -618], "mean_distance_from_Ag_to_its_3_nearest_O_Å": [2.227, 2.234, 2.242, 2.252, 2.263]}, "saddle": {"change_in_formation_energy_meV": [928, 468, 0, -469, -914], "mean_distance_from_Ag_to_its_4_nearest_O_Å": [2.149, 2.185, 2.207, 2.228, 2.262]}, "barrier_eV": [1.517, 1.333, 1.155, 0.987, 0.858]}, "uniaxial_stress_along_[1 0 0]": {"strain_%": [-1.0, 0.0, 1.0], "stress_GPa": [-3.38, 0.0, 3.15], "volume_change_per_unit_strain": 0.52, "lowest_form": {"change_in_formation_energy_meV": [148, 0, -158], "mean_distance_from_Ag_to_its_3_nearest_O_Å": [2.242, 2.242, 2.243]}, "saddle": {"change_in_formation_energy_meV": [196, 0, -207], "mean_distance_from_Ag_to_its_4_nearest_O_Å": [2.201, 2.207, 2.212]}, "barrier_eV": [1.203, 1.155, 1.106]}}, "run_times": ["r²SCAN relaxation and search for lower states of the perfect supercell, in the DFT code (144 atoms): 171 s on 16 vCPUs (AMD EPYC).", "r²SCAN relaxation and search for lower states, in the DFT code (145 atoms): 909 s on 16 vCPUs (Intel Xeon).", "r²SCAN relaxations and searches for lower states under strain of the perfect supercell, in the DFT code, 3 runs (144 atoms): 252 to 462 s each on 16 vCPUs (AMD EPYC).", "r²SCAN relaxations and searches for lower states under strain, in the DFT code (145 atoms): 3,109 s on 16 vCPUs (Intel Xeon).", "r²SCAN saddle search and search for lower states, in the DFT code (145 atoms): 2,450 s on 16 vCPUs (Intel Xeon).", "r²SCAN saddle searches and searches for lower states under strain, in the DFT code (145 atoms): 6,658 s on 16 vCPUs (Intel Xeon).", "HSE06 relaxation and search for lower states of the perfect supercell, in the DFT code (144 atoms): 43 s on one H200.", "HSE06 relaxation and search for lower states, in the DFT code (145 atoms): 4,368 s on 16 vCPUs (Intel Xeon).", "HSE06 saddle search and search for lower states, in the DFT code (145 atoms): 4,314 s on 16 vCPUs (AMD EPYC).", "PBEsol relaxation and search for lower states of the perfect supercell, in the DFT code (144 atoms): 105 s on 8 vCPUs (AMD EPYC).", "PBEsol relaxation and search for lower states, in the DFT code (145 atoms): 609 s on 8 vCPUs (Intel Xeon).", "PBEsol saddle search and search for lower states, in the DFT code (145 atoms): 1,724 s on 8 vCPUs (Intel Xeon)."]}